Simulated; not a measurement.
{"formula": "Cs6VCl8", "space_group": "Fm-3m", "property": "magnetic ground state among collinear orders", "method": {"name": "r²SCAN+U+rVV10 (U = 1 eV on V)", "program": "dft", "known_error": "On oxides and halides with a U in our tests, it told rightly whether a magnet has a net moment or is an antiferromagnet in 158 of 184, missed measured ordered moments by 0.3 μB on average, and gave an order to 10 of 11 that really have none. Its competing phases and elements may have used any of our builds. Put on one zero, their energies agreed within 0.13 meV per atom in nine of ten, but about one magnetic run in fifty ended in another state."}, "notes": ["The moments are spins alone, and a site's is that within a sphere whose radius is about 0.4 of its atom's shortest bond.", "In our tests on five chlorides and bromides, the gap in r²SCAN with a U was up to 1.5 eV too narrow."], "caution": "Some of these results are doubtful; see the notes after them.", "structure": {"cell": {"a": 13.48}, "sites": [["Cs", "24d", 0, 0.25, 0.25], ["V", "4a", 0, 0, 0], ["Cl", "8c", 0.25, 0.25, 0.25], ["Cl", "24e", 0.1907, 0, 0]], "relaxed_in": "r²SCAN+U+rVV10 (U = 1 eV on V)", "starting_structure": "a guess, made by putting other elements into another crystal's structure, and relaxing or resizing it with learned potentials"}, "values": {"magnetic_order": "ferromagnetic", "kind_of_order_is_decided_in_this_method": false, "net_moment_μB_per_formula_unit": 3.0, "magnetisation_T": 0.057, "site_moments_μB": {"V": 2.56}, "list_of_orders": [{"order": "spins opposed in 2/3 of the V–V pairs at 9.53 Å", "energy_meV_per_magnetic_atom": -0.1}, {"order": "spins opposed in half of the V–V pairs at 9.53 Å", "energy_meV_per_magnetic_atom": -0.1}, {"order": "parallel spins", "energy_meV_per_magnetic_atom": 0}, {"order": "no moments", "energy_meV_per_magnetic_atom": 3639}]}, "ground_state": {"method": "r²SCAN+U+rVV10", "program": "dft", "energy_above_hull_meV_per_atom": 86}, "notes_on_the_results": {"notes": ["By their coarse meshes of k-points, the list's energies can be several meV off.", "The magnetic order is undecided, since the lowest states are too close to rank with confidence. One of them has opposed spins and no net moment, and the values are for another. The spins lie 9.5 Å or more apart and hardly couple, so they would be paramagnetic at all but the lowest temperatures.", "This is the lowest state found from four collinear starts. The list's distances and energies, per V, are from rougher runs with fewer k-points, on the structure relaxed from parallel spins. With the full k-points, and relaxed only where that promised a gain, the best other state lies within 0.1 meV per V of it. In the rougher runs, an opposed order at −0.1 meV per V has a gap in r²SCAN+U+rVV10 that is 0.05 eV wider than parallel spins'. In the list, the state at +3639 is a metal."]}}